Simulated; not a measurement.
{"formula": "CrPaS4", "space_group": "C2/c", "property": "band gap", "method": {"name": "HSE06, without phonons or spin–orbit coupling, but for the values that name the coupling", "program": "dft", "known_error": "In our tests on 44 magnetic insulators of 3d metals, HSE06 missed the measured gap, mostly an edge of absorption, by 0.7 eV on average, and was usually too wide."}, "notes": ["The least direct gap is taken within one spin.", "HSE06's band edges were sought on its k-mesh, at points where the ground state's bands lie at or near their edges, and where its own levels pointed to a narrower gap. So a place that symmetry doesn't fix is usually taken from those bands, and is only rough.", "HSE06 can open a false gap in a magnetic chalcogenide, pnictide or intermetallic compound of V, Cr, Fe, Co or Ni that is really a metal, or make a real gap far too wide: in one of our tests three times the measured one.", "That is with the moments along c, and is only an estimate, since a magnet's band edges may be other states in the two methods.", "Coordinates of k are in the reciprocal axes of the conventional cell.", "The remaining notes are on the crystal's structure and ground state.", "Few compounds of Pa have been made, so a missing competing phase is likelier than usual.", "r²SCAN can choose the wrong magnetic order, or give one to a crystal that really has none."], "structure": {"cell": {"a": 7.357, "b": 14.195, "c": 6.295, "beta": 122.31}, "sites": [["Cr", "4e", 0, 0.0651, 0.25], ["Pa", "4e", 0, 0.3316, 0.25], ["S", "8f", 0.2093, 0.0542, 0.7034], ["S", "8f", 0.236, 0.1854, 0.255]], "relaxed_in": "r²SCAN", "starting_structure": "a calculated one from the Alexandria database"}, "values": {"band_gap_eV": 2.09, "gap_type": "indirect", "valence_top_at": "near k = (0.29, 1, −0.44)", "conduction_bottom_at": "near k = (0.46, 0, −0.57)", "least_direct_gap_eV": 2.21, "least_direct_gap_at": "near k = (0.33, 1, −0.25)", "band_gap_with_spin_orbit_eV": 2.0}, "ground_state": {"method": "r²SCAN", "program": "dft", "energy_above_hull_meV_per_atom": 48, "band_gap_eV": 1.17, "band_gap_with_spin_orbit_eV": 1.08, "magnetic_order": "ferromagnetic"}, "notes_on_the_results": {"notes": ["At their nearest, the two edges' k-points lie 0.26 Å⁻¹ apart.", "Both edges belong to the majority spin.", "The gap with spin–orbit coupling is HSE06's, less the 0.09 eV that the coupling takes from the gap in r²SCAN on this structure."]}, "run_times": {"this_property": ["HSE06 single point with band energies (12 atoms, 36 k-points, bands at 7 k-points, spin-polarised): 4.9 min on 16 vCPUs (Intel Xeon)."]}}